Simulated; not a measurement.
{"formula": "CuIr2S4", "space_group": "Fd-3m", "property": "plasma frequency and Fermi velocity", "method": {"name": "r²SCAN", "program": "The DFT code and BoltzTraP2 26.3.1", "known_error": "In our tests on 28 metals, its plasma frequencies missed the measured ones by 13% in the median and were mostly too high, most of all in the magnets Fe and FeSn, at 1.7 and 2.6 times the measured."}, "notes": ["BoltzTraP2 interpolated the bands from 84 irreducible k-points. The sums over the Fermi surface are at 300 K, without spin–orbit coupling. The plasma frequency is Drude's, unscreened. All electrons are taken to have one mean free path λ, which isn't calculated. Correlations that make electrons heavier are left out."], "structure": {"origin_choice": 2, "cell": {"a": 9.855}, "sites": [["Cu", "8a", 0.125, 0.125, 0.125], ["Ir", "16d", 0.5, 0.5, 0.5], ["S", "32e", 0.2599, 0.2599, 0.2599]], "relaxed_in": "r²SCAN", "starting_structure": "a measured one from the Crystallography Open Database"}, "values": {"plasma_frequency_eV": 2.28, "rms_fermi_velocity_1e5_m_per_s": 2.52, "resistivity_times_mean_free_path_1e-16_ohm_m2": 24.7}, "ground_state": {"method": "r²SCAN", "program": "dft", "energy_above_hull_meV_per_atom": 0, "magnetic_order": "none"}, "run_times": {"this_property": ["r²SCAN single point with band energies, 2 runs (14 atoms, 6×6×6 k-mesh): 9 s (bands at 20 k-points) and 18 s (bands at 45 k-points) on 4 vCPUs (AMD EPYC).", "r²SCAN single point with band energies, 3 runs (14 atoms, 6×6×6 k-mesh): from 12 s (bands at 84 k-points) to 23 s (bands at 320 k-points) on 16 vCPUs, summing to 50 s.", "BoltzTraP2, band interpolation and Boltzmann transport, 3 runs (14 atoms, 6 bands): from 2 s (20 irreducible k-points) to 2 s (84 irreducible k-points) on 4 vCPUs (AMD EPYC), summing to 6 s.", "Together these used 16 vCPU-minutes."]}}